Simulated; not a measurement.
{"formula": "ZnGa2O4", "space_group": "Fd-3m", "property": "relaxed structure and ground state", "method": {"name": "B3LYP", "program": "dft", "in_general": "The crystal is relaxed with density functional theory in a plane-wave PAW code, using B3LYP, a hybrid functional that was fitted to molecules, with a fifth of exact exchange, with spin. DFT starts from a learned potential's guess (PET-MAD or PET-OMat) where that lies near the starting structure, and from the starting structure too where the guess goes far. A few collinear magnetic orders are tried wherever a moment survives, and the relaxation keeps the starting symmetry unless such an order lowers it. All this is at 0 K, for perfectly ordered crystals, without zero-point energy, spin–orbit coupling, a Hubbard U or long-range dispersion forces. Here r²SCAN relaxes each crystal first and searches its magnetic orders. B3LYP then relaxes it again on a coarser k-mesh, and its energy is corrected to the usual mesh by the change that r²SCAN shows between the two. In HSE06, where we tested it, that leaves an error of about 2 meV per atom in an insulator, and up to 20 in a metal. Where both functionals give a crystal no moments and a gap of over 0.15 eV, and r²SCAN shows that the coarser mesh displaces its structure, that is corrected in the same way."}, "values": {"volume_Å3_per_atom": 10.62, "density_g_per_cm3": 6.0, "formation_energy_eV_per_atom": -1.931, "band_gap_eV": 4.49, "least_direct_gap_eV": 4.68, "magnetic_order": "none"}, "structure": {"origin_choice": 2, "cell": {"a": 8.41}, "sites": [["Zn", "8a", 0.125, 0.125, 0.125], ["Ga", "16d", 0.5, 0.5, 0.5], ["O", "32e", 0.2621, 0.2621, 0.2621]], "relaxed_in": "B3LYP", "starting_structure": "a calculated one from the Materials Project", "before_relaxation": {"space_group": "Fd-3m", "origin_choice": 2, "cell": {"a": 8.342}, "sites": [["Zn", "8a", 0.125, 0.125, 0.125], ["Ga", "16d", 0.5, 0.5, 0.5], ["O", "32e", 0.2615, 0.2615, 0.2615]]}}, "notes_on_the_results": {"notes": ["Relaxed ZnGa₂O₄: space group Fd-3m, 14 atoms in the primitive cell, 10.62 Å³ per atom, 6.00 g/cm³", "Neighbours: Zn has 4 O at 2.00 Å [ZnO₄ tetrahedron]. Ga has 6 O at 2.01 Å [GaO₆ octahedron, angles 84 to 96°]. O has 1 Zn at 2.00 Å and 3 Ga at 2.01 Å. The shortest Ga–Ga distance is 2.97 Å, Zn–Ga 3.49 Å and Zn–Zn 3.64 Å.", "Formation energy: −1.931 eV per atom, from hcp Zn (space group P6_3/mmc), α-Ga (space group Cmce) and O₂ molecules.", "Magnetism: no moments.", "r²SCAN had relaxed the crystal to 10.31 Å³ per atom.", "Band gap (B3LYP): 4.49 eV, indirect, from a point near k = (0.56, 0.56, 0) to Γ. The least direct gap is 4.68 eV, at Γ. On this structure r²SCAN's gap is 3.03 eV, and its least direct gap is 3.21 eV. Here k is in the reciprocal axes of the conventional cell."]}, "run_times": {"this_calculation": ["r²SCAN single point, 4 runs (14 atoms): from 2 s (3×3×3 k-mesh) to 11 s (4×4×4 k-mesh, spin-polarised) on 4 vCPUs (Intel Xeon), summing to 22 s.", "r²SCAN relaxation (14 atoms, 4×4×4 k-mesh, 4 steps): 6 s on 4 vCPUs (AMD EPYC).", "B3LYP relaxation (14 atoms, 3×3×3 k-mesh, 5 steps): 2.0 min on 16 vCPUs (AMD EPYC).", "r²SCAN single point with band energies, 2 runs (14 atoms, 4×4×4 k-mesh): 5 s (bands at 9 k-points) and 6 s (bands at 33 k-points) on 4 vCPUs (Intel Xeon).", "B3LYP single point with band energies (14 atoms, 4×4×4 k-mesh, bands at 1 k-point): 14 s on 16 vCPUs (Intel Xeon).", "Together these used 38 vCPU-minutes."]}}